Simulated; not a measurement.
{"formula": "Bi2S6O21", "space_group": "P-1", "property": "refractive index and optical absorption", "method": {"name": "r²SCAN+rVV10 by independent particles, moved to HSE06's gap, without excitons, local fields, phonons or spin–orbit coupling", "program": "dft", "known_error": "In our tests on 54 crystals with direct gaps over 1.2 eV, it missed the refractive index measured below the gap by 3% on average, while Abbe numbers were about a quarter too high, and absorption near the edge was often only half the measured."}, "notes": ["If p, d or f levels of Bi form a band edge, spin–orbit coupling mixes them, which can brighten a weak or forbidden transition, though not one that parity forbids, and can shrink the spread between polarisations.", "The onsets share the error of HSE06's gap. In our tests on 56 compounds of Tl, Pb or Bi, HSE06 without spin–orbit coupling missed the measured gap by 0.5 eV on average, and was usually too wide.", "The remaining notes are on the crystal's structure and ground state.", "A crystal with this formula and space group has been made, but this one began from another, predicted structure, and needn't have the same arrangement of atoms.", "Without spin–orbit coupling, a wide gap in r²SCAN+rVV10 of an oxide of Bi is typically within about 10% of the measured edge of absorption.", "With spin–orbit coupling a gap in r²SCAN+rVV10 is usually too narrow, so it needn't be nearer the real one than the gap without."], "caution": "Some of these results are doubtful; see the notes after them.", "structure": {"cell": {"a": 6.54, "b": 10.185, "c": 11.474, "alpha": 91.13, "beta": 97.35, "gamma": 94.39}, "sites": [["Bi", "2i", 0.0906, 0.0944, 0.2668], ["Bi", "2i", 0.3416, 0.4136, 0.7239], ["S", "2i", 0.0838, 0.8098, 0.4493], ["S", "2i", 0.1296, 0.446, 0.2349], ["S", "2i", 0.1658, 0.1698, 0.9296], ["S", "2i", 0.2218, 0.6736, 0.9089], ["S", "2i", 0.4247, 0.0672, 0.7746], ["S", "2i", 0.4673, 0.702, 0.5419], ["O", "2i", 0.0169, 0.5118, 0.6894], ["O", "2i", -0.0118, 0.0975, 0.8615], ["O", "2i", 0.0052, 0.4216, 0.1068], ["O", "2i", 0.029, 0.7978, 0.5672], ["O", "2i", 0.0706, 0.2474, 0.6423], ["O", "2i", 0.166, 0.9414, 0.4234], ["O", "2i", 0.1878, 0.7776, 0.8245], ["O", "2i", 0.1698, 0.165, 0.0545], ["O", "2i", 0.2127, 0.3225, 0.2698], ["O", "2i", 0.2107, 0.302, 0.8885], ["O", "2i", 0.2477, 0.7121, 0.0296], ["O", "2i", 0.2681, 0.7153, 0.4406], ["O", "2i", 0.2396, 0.0076, 0.7032], ["O", "2i", 0.2905, 0.5474, 0.2191], ["O", "2i", 0.3686, 0.5831, 0.8756], ["O", "2i", 0.381, 0.6272, 0.6325], ["O", "2i", 0.4115, 0.0191, 0.2044], ["O", "2i", 0.364, 0.0869, 0.9072], ["O", "2i", 0.4058, 0.3741, 0.5253], ["O", "2i", 0.4472, 0.1668, 0.4233], ["O", "2i", 0.5107, 0.803, 0.2637]], "relaxed_in": "r²SCAN+rVV10", "starting_structure": "a calculated one from the Alexandria database"}, "values": {"refractive_index_at_long_wavelengths": 1.75, "electronic_permittivity": 3.08, "refractive_index_at_589_nm": 1.78, "refractive_index_at_589_nm_by_polarisation": {"at 43° from c": 1.76, "at 35° from a": 1.77, "nearly perpendicular to the ac plane": 1.79}, "birefringence_at_long_wavelengths": 0.026, "birefringence_at_589_nm": 0.028, "abbe_number": 48, "onset_of_direct_absorption_at_1_per_μm_eV": 6.11, "onset_above_band_gap_eV": 0.08, "onset_of_direct_absorption_at_10_per_μm_eV": 6.4, "direct_absorption_at_589_nm_per_μm": 0, "efficiency_of_an_ideal_solar_cell_0.5_μm_thick_by_direct_absorption_percent": 0.0}, "ground_state": {"method": "r²SCAN+rVV10", "program": "dft", "energy_above_hull_meV_per_atom": 0, "magnetic_order": "none"}, "notes_on_the_results": {"notes": ["Every transition is moved up by 1.06 eV, which makes the least direct gap 6.06 eV, as in HSE06. The band gap in HSE06 is 6.02 eV, and without phonons nothing is absorbed between the two.", "The transition across r²SCAN+rVV10's least direct gap, at Γ, is forbidden or nearly so: its Kane energy 2|p|²/m is under 0.01 eV. The first transition at that point whose mean Kane energy is 1 eV or more lies 0.72 eV higher.", "Some polarisation reaches 1 per μm at 6.09 eV, and at 6.17 eV all of them do, a spread of 0.08 eV. The first polarisation lies at 28° from c and the last at 19° from a, 75° apart.", "Up to 13 eV, the mean ε₂, smoothed, has peaks of 3.0 at 7.6 eV, 2.7 at 9.0 eV and 3.2 at 11.4 eV.", "Spin–orbit coupling, which is left out, narrows the least direct gap by 1.17 eV, and may move the onsets by as much.", "The remaining notes are on the crystal's structure and ground state.", "The crystal's relaxation moved far from the starting structure.", "The crystal's strongest bonds, judged by their lengths, formed layers before its relaxation, and now form a three-dimensional network.", "The ground state's band edges weren't searched for again with spin–orbit coupling, so its gap with that may be too wide."]}, "run_times": {"this_property": ["HSE06 single point with band energies (58 atoms, 8 k-points, bands at 4 k-points): 66 s on 32 vCPUs (AMD EPYC).", "r²SCAN+rVV10 single point with independent-particle optics, 2 runs (58 atoms, 24 k-points): 55 s (1 k-point for the optics, 105 empty bands) and 23 min (165 empty bands) on 16 vCPUs (AMD EPYC).", "Together these used 6.8 vCPU-hours."]}}